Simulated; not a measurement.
{"formula": "NaNi2AtO6", "space_group": "R3", "property": "band gap", "method": {"name": "HSE06, without phonons or spin–orbit coupling, but for the values that name the coupling", "program": "dft", "known_error": "In our tests on 44 magnetic insulators of 3d metals, HSE06 missed the measured gap, mostly an edge of absorption, by 0.7 eV on average, and was usually too wide."}, "notes": ["The least direct gap is taken within one spin.", "HSE06's band edges were sought on its k-mesh, at points where the ground state's bands lie at or near their edges, and where its own levels pointed to a narrower gap. So a place that symmetry doesn't fix is usually taken from those bands, and is only rough.", "That is with the moments along c, and is only an estimate, since a magnet's band edges may be other states in the two methods.", "Coordinates of k are in the reciprocal axes of the conventional cell.", "The remaining notes are on the crystal's structure and ground state.", "Nearly all the compounds of At from which the hull is built are copies of like elements' compounds, so a missing competing phase is likelier than usual.", "Spin–orbit coupling, left out unless a result names it, is strong in At. In our r²SCAN tests it raised four astatides' formation energies by 0.2 eV per At atom, lowered KAtF₄'s by as much, and narrowed the astatides' gaps by up to 0.9 eV.", "r²SCAN+U can choose the wrong magnetic order, or give one to a crystal that really has none."], "values": {"band_gap_eV": 1.58, "gap_type": "indirect", "valence_top_at": "near k = (0, 0, 1.29)", "conduction_bottom_at": "Γ", "least_direct_gap_eV": 1.71, "least_direct_gap_at": "Γ", "band_gap_with_spin_orbit_eV": 1.6, "sizes_of_the_largest_moments_within_atomic_spheres_μB": {"Ni": 1.7}}, "structure": {"cell": {"a": 5.289, "c": 14.428}, "sites": [["Na", "3a", 0, 0, 0], ["Ni", "3a", 0, 0, 0.2061], ["Ni", "3a", 0, 0, 0.7151], ["At", "3a", 0, 0, 0.518], ["O", "9b", -0.0001, 0.3235, 0.1185], ["O", "9b", 0.0704, 0.7116, 0.2759]], "relaxed_in": "r²SCAN+U (U = 2.4 eV on Ni)", "starting_structure": "a guess, made by putting other elements into another crystal's structure, with its cell estimated from like compounds, by learned potentials and a fit to DFT's volumes"}, "ground_state": {"method": "r²SCAN+U", "program": "dft", "energy_above_hull_meV_per_atom": 77, "band_gap_eV": 0.66, "band_gap_with_spin_orbit_eV": 0.68, "magnetic_order": "ferrimagnetic"}, "notes_on_the_results": {"notes": ["Both edges belong to the spin of the positive moments.", "The gap with spin–orbit coupling is HSE06's, plus the 0.02 eV that the coupling adds to the gap in r²SCAN+U on this structure.", "The coupling changes the ground state's gap by at most a third, and on average narrows its direct gaps by under a third of the least one, so the bands are taken not to be inverted by it.", "The remaining notes are on the crystal's structure and ground state.", "Its opposed Ni moments are equal, as in an antiferromagnet, and it counts as ferrimagnetic only because no symmetry relates their sites."]}, "run_times": {"this_property": ["HSE06 single point with band energies (10 atoms, 4×4×4 k-mesh, bands at 3 k-points, spin-polarised): 73 s on 16 vCPUs (Intel Xeon)."]}}